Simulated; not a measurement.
{"formula": "RbMg4BiSb2", "space_group": "P4/mmm", "property": "effective masses", "method": {"name": "r²SCAN+rVV10 without spin–orbit coupling or phonons, as the bare bands' conductivity masses, averaged over each edge's carriers at 300 K", "program": "The DFT code and BoltzTraP2 26.3.1", "known_error": "Without spin–orbit coupling, masses in compounds of Tl, Pb, Bi, Po or At can be far off, and in our tests on two lead chalcogenides were about four times the measured ones or more."}, "notes": ["A carrier's mass is the harmonic mean over directions.", "The distance to the next band is the least at one k-point, among the states within 0.1 eV of the edge.", "Spin–orbit coupling on its heavy atoms can change the masses markedly.", "Coordinates of k are in the reciprocal axes of the conventional cell.", "The remaining notes are on the crystal's structure and ground state.", "Without spin–orbit coupling, the gap in r²SCAN+rVV10 of a compound of Pb, Bi or Po can be far wider than the real one, as it is in PbTe and Bi₂Te₃.", "With spin–orbit coupling a gap in r²SCAN+rVV10 is usually too narrow, so it needn't be nearer the real one than the gap without."], "values": {"electron_mass_mₑ": 0.39, "electron_masses_by_direction_mₑ": {"in the ab plane": 0.33, "along c": 0.61}, "electron_density_of_states_mass_mₑ": 0.39, "effective_density_of_conduction_states_at_300_K_per_cm3": 6.1e+18, "conduction_bottom_at": "M", "distance_to_the_next_conduction_band_eV": 1.18, "hole_mass_mₑ": 0.63, "hole_masses_by_direction_mₑ": {"in the ab plane": 1.1, "along c": 0.35}, "hole_density_of_states_mass_mₑ": 1.6, "effective_density_of_valence_states_at_300_K_per_cm3": 5.1e+19, "valence_top_at": "near k = (0.08, 0.08, 0)", "distance_to_the_next_valence_band_eV": 0.09}, "structure": {"cell": {"a": 4.726, "c": 11.241}, "sites": [["Rb", "1a", 0, 0, 0], ["Mg", "4i", 0, 0.5, 0.3332], ["Bi", "1b", 0, 0, 0.5], ["Sb", "2h", 0.5, 0.5, 0.1963]], "relaxed_in": "r²SCAN+rVV10", "starting_structure": "a calculated one from the Open Quantum Materials Database"}, "ground_state": {"method": "r²SCAN+rVV10", "program": "dft", "energy_above_hull_meV_per_atom": 19, "magnetic_order": "none"}, "run_times": {"this_property": ["r²SCAN+rVV10 single point with band energies, 2 runs (8 atoms, 100 k-points): 16 s (bands at 32 k-points) and 16 s (bands at 1 k-point) on 4 vCPUs (Intel Xeon).", "r²SCAN+rVV10 single point with band energies, 5 runs (8 atoms, 100 k-points): from 5 s (bands at 245 k-points) to 17 s (bands at 320 k-points) on 16 vCPUs, summing to 49 s.", "BoltzTraP2, band interpolation and Boltzmann transport (8 atoms, 4 bands, 642 irreducible k-points): 11 s on 4 vCPUs (Intel Xeon).", "Together these used 16 vCPU-minutes."]}}